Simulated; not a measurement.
{"formula": "Ra2LuRuO6", "space_group": "Fm-3m", "property": "Mössbauer parameters", "of": {"nucleus": "99Ru"}, "method": {"name": "r²SCAN", "program": "dft", "known_error": "In our tests its isomer shifts missed 11 measured ones by 0.06 mm/s on average, of a range of 1.9."}, "notes": ["The parameters are for atoms at rest. Velocities are for the γ ray of 89.4 keV. The coupling is eQVzz, for the excited level's tabulated quadrupole moment Q of +231 mb (Stone, IAEA, INDC(NDS)-0833, 2021).", "The hyperfine field rests on the calculated magnetic order, leaves out its orbital and dipolar parts, which can be as large, and isn't given as a value. In our tests on two oxides, with parallel spins, it was 0.9 and 2.9 times the measured one.", "The isomer shift is against Ru metal, from the density at the nucleus by a straight line that is fitted to the measured shifts of 11 sites. Four of those are complex ions, which we calculated in salts of our own choice. We haven't compared this nucleus's calculated couplings with measured ones.", "Spin–orbit coupling is left out, which can move the gradients at and beside Lu. In our tests it moved some heavy elements' by next to nothing, and Bi's in Bi₂Se₃ by over half.", "The gradients are those of the magnetic state, whose order, uneven filling of the orbitals or slight distortion can give a site a gradient or an asymmetry that the structure's symmetry forbids.", "The gradient at Ru depends on how its open d shell is filled, which spin–orbit coupling, left out here, can change. In our tests on four salts of Fe with nearly degenerate d orbitals, the splittings were mostly 1.6 to 3 times too large.", "The remaining notes are on the crystal's structure and ground state.", "Nearly all the compounds of Ra from which the hull is built are copies of like elements' compounds, so a missing competing phase is likelier than usual.", "The magnetic orders were compared without spin–orbit coupling, which is strong on Ru, and can change which is lowest.", "r²SCAN can choose the wrong magnetic order, or give one to a crystal that really has none."], "caution": "The crystal's structure or ground state is in some doubt; see the notes after the results.", "values": {"sites": {"Ru": {"isomer_shift_mm_per_s": 0.01, "quadrupole_coupling_mm_per_s": 0.0, "Vzz_1e21_V_per_m2": 0.03, "asymmetry": 0, "Vzz_axis": "along ⟨100⟩ (towards a neighbouring O)", "contact_hyperfine_field_T": null}}}, "structure": {"cell": {"a": 8.373}, "sites": [["Ra", "8c", 0.25, 0.25, 0.25], ["Lu", "4a", 0, 0, 0], ["Ru", "4b", 0.5, 0.5, 0.5], ["O", "24e", 0.2639, 0, 0]], "relaxed_in": "r²SCAN", "starting_structure": "a guess, made by putting other elements into another crystal's structure, with its cell estimated from like compounds, by learned potentials and a fit to DFT's volumes"}, "ground_state": {"method": "r²SCAN", "program": "dft", "energy_above_hull_meV_per_atom": 0, "magnetic_order": "antiferromagnetic"}, "notes_on_the_results": {"notes": ["At Ru the calculation gives a contact hyperfine field of size 48.2 T.", "By Löwdin's projections, Ru's d orbitals hold 5.97 electrons, and dxy + dx²−y² − (dxz + dyz)/2 − dz² is 0.00, with z along the axis of Vzz. These counts move charge from anions to cations, so they compare only between sites with like neighbours, and to about 0.03 electron. A positive imbalance makes Vzz more positive, but uneven p orbitals, which aren't counted, often outweigh it.", "The structure's symmetry would allow no gradient at Ru, but the magnetic order, or a distortion too slight to be shown, breaks that symmetry.", "The remaining notes are on the crystal's structure and ground state.", "Without a U, the gap in r²SCAN of a compound with moments on an open d shell can be several times too narrow."]}, "run_times": {"this_property": ["r²SCAN single point with electric field gradients (20 atoms, 150 k-points, spin-polarised): 22 s on 16 vCPUs (Intel Xeon).", "r²SCAN single point (20 atoms, 150 k-points, spin-polarised): 24 s on 16 vCPUs (Intel Xeon).", "Together these used 12 vCPU-minutes."]}}